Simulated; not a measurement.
{"formula": "InSiSe3", "space_group": "C2/m", "property": "point defect", "of": {"defect": "Cl on Se's site", "site": ["Se", "4i", 0.3118, 0, 0.3888]}, "method": {"name": "HSE06 supercell at one k-point, with the atoms held where r²SCAN+rVV10 left them after a search in PBEsol, and corrected for its size", "program": "VASP 6.6.1, with our DFT code for the band gap and the permittivities, our DFT code for the step to the valence-band top, and pydefect 0.10.1 for the correction", "known_error": "Twenty donors' levels were 0.13 eV from measured ones on average, but the eight deeper than 0.1 eV were 0.3 off and the worst 1.2. Any check of this hybrid's levels against measurement, here or in the notes, used r²SCAN's step from the supercell's highest filled level to the valence-band top. None was repeated with the hybrid's own step, which is used here. That step is calculated in our DFT code, and is taken to be the same in VASP."}, "notes": ["Only the nearest neighbours are listed, so longer bonds may be left out."], "caution": "Some of these results are doubtful; see the notes after them.", "structure": {"cell": {"a": 13.063, "b": 3.724, "c": 10.424, "beta": 91.78}, "sites": [["In", "4i", 0.0912, 0, 0.4362], ["Si", "4i", 0.403, 0, 0.2054], ["Se", "4i", 0.1432, 0, 0.9197], ["Se", "4i", 0.3118, 0, 0.3888], ["Se", "4i", 0.4239, 0, 0.7574]], "relaxed_in": "r²SCAN+rVV10", "starting_structure": "a calculated one from the Alexandria database"}, "values": {"host_band_gap_eV": 1.25, "stable_charges": [1, -1], "further_charges_may_be_stable": true, "transition_levels": [{"charges": "+1/-1", "above_valence_band_eV": 1.17, "below_conduction_band_eV": 0.09}]}, "ground_state": {"method": "r²SCAN+rVV10", "program": "our DFT code", "energy_above_hull_meV_per_atom": 112, "magnetic_order": "none"}, "notes_on_the_results": {"notes": ["Charges from +1 to −1 were calculated, in a supercell of 50 atoms whose images lie 10.4 Å apart. There, at one mean-value k-point, away from Γ, VASP relaxed twelve defect structures with PBEsol, and then, with r²SCAN+rVV10, the best at each charge that the defect held. A relaxation stops, often at its first step in the second functional, once it is predicted to gain under 4 meV more in the first or 8 meV in the second, and that gain is counted. One that runs out of steps may have up to 50 meV left. The size correction (after Kumagai and Oba) uses a static permittivity of 8.6 to 19.3 by axis. Of three sites it is on the one that is lowest at a charge of +1, by 0.20 and 0.75 eV in PBEsol. Its other charges were started only there, and on another site its levels may differ.", "VASP then ran HSE06 on three of the defect's structures and on the perfect cell, with the atoms held. Those are the states that were stable in r²SCAN or might become so, and the hybrid hasn't tested any other charge. The valence-band top is the perfect cell's highest level, moved by HSE06's own step from its k-point to the true top, and the gap of 1.3 eV is HSE06's by our DFT code. The step from the perfect cell's highest filled level to the valence-band top is 0.39 eV, by two HSE06 runs in our DFT code on r²SCAN+rVV10's structures: the perfect supercell at its one k-point, and the crystal's own cell on a k-mesh. Having only one k-point shifts that level, usually downwards through the exact exchange, and counting the step from it cancels that error.", "As the Fermi level rises through the gap, the defect's charge goes from +1 to −1. (+1/−1) lies 1.17 eV above the valence-band top and 0.09 eV below the conduction-band bottom. It takes more than one electron at once, but there the charge 0 lies 0.07 eV higher by a hydrogen-like estimate, so near that a negative U isn't shown.", "Counting from the valence-band top, the study from r²SCAN+rVV10's energies, in the same gap, has (+1/−1) at 1.06 eV.", "At a charge of +1, it has 1 Si at 2.10 Å, where Se had 1 Si at 2.28 Å, and lies 0.4 Å off the site. At a charge of −1, it has 3 In at 2.62 to 2.94 Å, where Se had 1 Si at 2.28 Å and 2 In at 2.87 Å (of which 1 Si is now 3.97 Å away), and one Si atom has moved 1.6 Å away from the defect's site.", "At a charge of −1 the extra electrons spread widely from each of the search's usual starting structures that settled in PBEsol, whose conduction band lies too low. So three distorted starting structures were relaxed again at a k-point where that band lies 0.48 eV higher. The lowest structure that kept those electrons localised was relaxed in r²SCAN+rVV10 at the usual k-point, and kept them there too.", "The level (+1/−1) lies so near the conduction-band bottom that the charge −1 may not be stable.", "The remaining notes are on the crystal's structure and ground state.", "The crystal lies 112 meV per atom above another structure of this formula, one built by analogy with a form of InSiTe₃, in space group P-31m.", "At its size, the gap in r²SCAN+rVV10 is typically 20 to 40% too narrow, by our tests, and can be under half the real one."]}, "run_times": {"this_property": ["Our DFT code, r²SCAN single point, 2 runs (10 atoms): 14 s (40 k-points) and 23 s (160 k-points) on 4 vCPUs (AMD EPYC).", "Our DFT code, r²SCAN single point with band energies (10 atoms, 40 k-points, bands at 100 k-points): 13 s on 16 vCPUs (AMD EPYC).", "Our DFT code, r²SCAN single point with band energies, 2 runs (10 atoms, 40 k-points): 21 s (bands at 54 k-points) and 25 s (bands at 50 k-points) on 4 vCPUs (AMD EPYC).", "Our DFT code, HSE06 single point with band energies (10 atoms, 80 k-points, bands at 4 k-points): 3.2 min on 16 vCPUs (AMD EPYC).", "Our DFT code, r²SCAN single point with band energies (10 atoms, 96 k-points, bands at 4 k-points): 28 s on 4 vCPUs (Intel Xeon).", "Our DFT code, r²SCAN DFPT Γ-point phonons, permittivity and Born charges with their ground state (10 atoms, 96 k-points, further k-points of its own for the field's response): 44 s on 16 vCPUs (AMD EPYC).", "pydefect, finite-size charge corrections, 14 runs: 2 s each on 4 vCPUs (AMD EPYC), summing to 28 s.", "Our DFT code, HSE06 single point of the perfect supercell for the step to the valence-band top (50 atoms, 1 k-point): 13 s on 16 vCPUs (Intel Xeon).", "Our DFT code, HSE06 single point with band edges for the step to the valence-band top (10 atoms, 84 k-points): 24 s on 16 vCPUs (Intel Xeon).", "Its runs, timed or not, include those on the perfect crystal, and the semilocal search for the defect's structures."]}}